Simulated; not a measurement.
{"subject": "Segregation of W to the coincidence interface of Ru(0001) with Si-terminated 3C-SiC(111)", "series": ["Guests at the coincidence interface of Ru(0001) with Si-terminated 3C-SiC(111), in which the guest changes", "W at the interfaces of Ru (hcp), in which the other material or the faces that meet changes"], "method": "Plane-wave PAW r²SCAN, at a cutoff of 450 eV, with no spin–orbit coupling, zero-point energy or entropy. The periodic cell has 156 sites and one guest for every 0.76 nm² of the interface, 9.4 Å from its images. Its size is fixed, and its second interface, whose atoms are held, is 14.8 Å away across the Ru. The learned potential PET-MAD proposed forms at the interface from 19 starts. r²SCAN relaxed 3 of those forms, mostly the likeliest to be lowest. The perfect crystal, in a cell of 96 sites, was searched likewise. The starts had the guest both on sites and in holes, and an atom that it replaces goes to the perfect crystal. A guest beside a vacancy wasn't tried, and a large one may lie lower there. Nor was it tried on the sites of the SiC or inside that, where it may lie lower. Relaxations ran to 0.015 eV/Å, looser than the program's default, on 6 k-points with a Gaussian smearing of 0.25 eV. Each energy is a single point on 31 k-points, at a smearing of 0.15 eV, with a search for lower electronic states, extrapolated to no smearing. In those the program solves a few k-points and interpolates to the rest, which isn't its default, and the search's trials take a coarser mesh. The other cells' meshes are about as dense. The other methods are such single points on r²SCAN's lowest structures, scaled to their own volume of Ru: PBEsol (390 eV, lengths × 0.9954) and RPBE (390 eV, lengths × 1.0116). Neighbours are an element's atoms up to 1.25 times as far as its nearest. A segregation energy is a form's energy less that of the guest's lowest form in the perfect crystal, so a negative one means that the interface binds it. Whether the guest would dissolve or precipitate isn't tested.", "known_errors": "In our tests on 6 cases at interfaces, twice the area moved the lowest segregation energy by 0.04 eV on average (8% of the mean size, and at most 0.11 eV), and the change in the work of separation by 0.07 eV on average (8% of the mean size, and at most 0.18 eV). Harder searches on other potentials found a form over 0.05 eV lower, in the bulk or at the interface, in none of 20 random cases, and on the faces in 4 of 20. None of those tests had a compound wire or SiO2. ", "lab_check": "Too few measurements could be compared to pass or fail our segregation energies at interfaces. Against the only one, a loosely measured enthalpy at Al's interface with Al₂O₃, r²SCAN bound the guest too weakly, by 57% of the measured size.", "clean_interface": {"method": "r²SCAN", "surface_cells_of_wire_and_partner": [4, 3], "angle_between_their_shortest_lattice_vectors_deg": 30.0, "wire_strain_percent": 0, "partner_principal_strains_percent": [1.4, 1.4], "wire_thickness_A": 14.8, "partner_thickness_A": 10.3, "wire_atoms_in_a_full_layer": 12, "wire_atoms_added_at_the_interface": 0, "wires_outer_layers": [{"atoms": 12, "spacing_from_the_partners_first_layer_A": 2.27}], "pairs_across_the_interface": {"Ru-C": {"shortest_A": 2.71}, "Ru-Si": {"shortest_A": 2.44, "within_3.08_A": {"pairs_per_nm2": 23.7, "mean_A": 2.65}}}, "work_of_separation_J_m2": 4.11, "work_of_parting_one_layer_within_the_wire_J_m2": 5.15, "found_by": "learned potentials' searches over translations and the number of the wire's atoms, with the lowest forms relaxed in r²SCAN. The orientation and termination were chosen, and the interface was kept sharp."}, "in_the_perfect_crystal": [{"form": "in place of Ru", "r²SCAN": {"site_without_the_guest": {"neighbours": "12 Ru at a mean 2.67 Å", "Voronoi_volume_A3": 13.5}, "guest_to_neighbours_A": {"Ru": [2.65, 2.65, 2.65, 2.65, 2.65, 2.65, 2.72, 2.72, 2.72, 2.72, 2.72, 2.72]}, "guest_Voronoi_volume_A3": 13.7, "largest_move_of_the_host_A": 0.02, "guest_Bader_charge_e": 0.91, "guest_Hirshfeld_moment_muB": 0.0}, "PBEsol": {"guest_Hirshfeld_moment_muB": 0.0}, "RPBE": {"guest_Hirshfeld_moment_muB": 0.0}}], "at_the_interface": [{"form": "in place of Ru, 1.0 Å from the plane (the roomiest site)", "such_places_per_nm2": 3.95, "r²SCAN": {"site_without_the_guest": {"neighbours": "9 Ru at a mean 2.70 Å, 1 C at a mean 2.71 Å and 3 Si at a mean 2.86 Å", "Voronoi_volume_A3": 14.3}, "guest_to_neighbours_A": {"C": [2.58], "Ru": [2.67, 2.67, 2.67, 2.76, 2.76, 2.76, 2.77, 2.77, 2.77], "Si": [2.82, 2.82, 2.82]}, "guest_Voronoi_volume_A3": 14.4, "largest_move_of_the_host_A": 0.04, "guest_Bader_charge_e": 0.87, "guest_Hirshfeld_moment_muB": 0.0, "segregation_energy_eV": -0.32}, "PBEsol": {"guest_Hirshfeld_moment_muB": 0.0}, "RPBE": {"guest_Hirshfeld_moment_muB": 0.0}}, {"form": "in place of Ru, 3.2 Å from the plane", "such_places_per_nm2": 11.84, "r²SCAN": {"site_without_the_guest": {"neighbours": "12 Ru at a mean 2.66 Å", "Voronoi_volume_A3": 13.4}, "guest_to_neighbours_A": {"Ru": [2.56, 2.62, 2.67, 2.67, 2.67, 2.68, 2.7, 2.7, 2.71, 2.71, 2.71, 2.72]}, "guest_Voronoi_volume_A3": 13.5, "largest_move_of_the_host_A": 0.04, "guest_Bader_charge_e": 0.94, "guest_Hirshfeld_moment_muB": 0.0, "segregation_energy_eV": -0.05}}, {"form": "in place of Ru, 3.2 Å from the plane (the tightest site)", "such_places_per_nm2": 3.95, "r²SCAN": {"site_without_the_guest": {"neighbours": "12 Ru at a mean 2.66 Å", "Voronoi_volume_A3": 13.2}, "guest_to_neighbours_A": {"Ru": [2.56, 2.56, 2.56, 2.7, 2.7, 2.7, 2.7, 2.7, 2.7, 2.72, 2.72, 2.72]}, "guest_Voronoi_volume_A3": 13.4, "largest_move_of_the_host_A": 0.05, "guest_Bader_charge_e": 0.95, "guest_Hirshfeld_moment_muB": 0.0, "segregation_energy_eV": -0.03}}], "lowest_form": {"segregation_energy_eV": {"r²SCAN": -0.32, "PBEsol": -0.38, "RPBE": -0.28}, "agreement": "The methods agree on the sign. In r²SCAN, PBEsol and RPBE the interface binds the guest. They span 0.10 eV, or 26% of the largest."}, "cohesion": {"method": "The cell is parted between its two materials by 13 Å of vacuum, with a dipole correction, and relaxed. The change in the work of separation is the guest's energy on the faces less that in its lowest form at the interface (Rice and Wang's measure), so a positive one strengthens it and a negative one embrittles it. This is ideal brittle parting, with no plasticity, and it matters only as far as the guest gathers there. r²SCAN relaxed 3 of the potential's forms on the faces. The two materials stay joined at the cell's second interface.", "lab_check": "This sort missed its lab check, of the sign of a guest's effect on adhesion. With the guest in the lowest form that counted on either face, r²SCAN (in some cases r²SCAN+rVV10) had the right sign in 12 of 13 cases where it lowers a measured adhesion, and in 6 of 11 where it raises one (3 of 11 before we found values on oxides' faces unsound, and stopped counting them). With the guest kept on the wire's face those were 9 of 13 and 9 of 11. Most of the measurements are loose, and a bare face can be far more reactive than a real one.", "doubts": ["Some of these results are doubtful; see the notes after them."], "with_the_guest_on_the_face_of_the_wire": {"form": "in place of Ru, 2.0 Å beneath the outermost plane of the face of Ru", "r²SCAN": {"site_without_the_guest": {"neighbours": "12 Ru at a mean 2.66 Å", "Voronoi_volume_A3": 13.2}, "guest_to_neighbours_A": {"Ru": [2.57, 2.57, 2.57, 2.69, 2.69, 2.69, 2.71, 2.71, 2.71, 2.71, 2.71, 2.71]}, "guest_Voronoi_volume_A3": 13.4, "largest_move_of_the_host_A": 0.03, "guest_Bader_charge_e": 0.99, "guest_Hirshfeld_moment_muB": 0.0, "change_in_work_function_eV": -0.06, "segregation_energy_eV": -0.36}, "PBEsol": {"guest_Hirshfeld_moment_muB": 0.0}, "RPBE": {"guest_Hirshfeld_moment_muB": 0.0}, "change_in_work_of_separation_eV_per_guest": {"r²SCAN": -0.04, "PBEsol": 0.05, "RPBE": -0.05}, "at_this_coverage": {"r²SCAN": {"J_m2": -0.01, "percent_of_the_clean_work": -0.2}}, "agreement": "In r²SCAN, PBEsol and RPBE the value is within 0.05 eV of zero."}, "with_the_guest_on_the_face_of_the_other_material": {"form": "added, 1.7 Å beyond the outermost plane of the face of SiC", "r²SCAN": {"guest_to_neighbours_A": {"C": [2.4], "Si": [2.46, 2.47, 2.47]}, "largest_move_of_the_host_A": 0.11, "guest_Bader_charge_e": 0.16, "guest_Hirshfeld_moment_muB": 2.47, "change_in_work_function_eV": -0.5, "segregation_energy_eV": 2.56}, "PBEsol": {"guest_Hirshfeld_moment_muB": 2.04}, "RPBE": {"guest_Hirshfeld_moment_muB": 2.37}, "change_in_work_of_separation_eV_per_guest": {"r²SCAN": 2.89, "PBEsol": 3.11, "RPBE": 2.66}, "at_this_coverage": {"r²SCAN": {"J_m2": 0.61, "percent_of_the_clean_work": 14.8}}, "agreement": "The methods agree on the sign. In r²SCAN, PBEsol and RPBE it raises the work of this parting, which isn't the easiest. They span 0.45 eV, or 14% of the largest."}, "notes_on_the_results": {"doubts": ["In r²SCAN, PBEsol and RPBE, on the faces, the cell without the guest is magnetic, and the guest can change its moments."]}}, "structure": {"about": "The lowest form at the interface, relaxed in r²SCAN, in Å, from the guest outwards. The interface is normal to z.", "cell": [[8.113, 4.684, 0.0], [-8.113, 4.684, 0.0], [0.0, 0.0, 25.065]], "atoms": "W 0.00 0.00 0.00; C 0.00 0.00 2.58; Ru -1.34 -2.30 -0.23; Ru -1.32 2.31 -0.23; Ru 2.66 -0.01 -0.23; Ru -2.75 -0.01 -0.24; Ru 1.39 -2.38 -0.24; Ru 1.37 2.39 -0.24; Ru 0.00 -1.55 -2.29; Ru -1.34 0.78 -2.29; Ru 1.35 0.77 -2.29; Si -0.94 1.64 2.09; Si 1.89 -0.01 2.09; Si -0.95 -1.64 2.09; Ru -2.70 -1.56 -2.29; Ru 2.71 -1.55 -2.29; Ru 0.00 3.12 -2.29; Si 1.77 3.07 2.08; Si -3.54 -0.01 2.08; Si 1.78 -3.07 2.08; C -2.71 1.56 2.78; C 2.71 1.56 2.78; C 0.00 -3.13 2.78; C 0.00 3.12 2.80; C -2.71 -1.56 2.80; C 2.71 -1.57 2.80; Ru 0.00 0.00 -4.40; Si 0.00 0.00 4.57; Ru 4.08 -2.31 -0.23; Ru 4.08 2.31 -0.23; Ru 4.07 0.78 -2.29; Ru -4.06 0.77 -2.29; Ru -2.70 0.00 -4.41; Ru 1.36 -2.34 -4.41; Ru 1.35 2.34 -4.41; Ru -1.35 -2.35 -4.41; Ru -1.35 2.35 -4.41; Ru 2.71 0.00 -4.41; Si 4.47 -1.61 2.08; Si 4.48 1.61 2.08; Ru -5.41 0.00 -0.07; Ru 5.41 0.00 -0.10; C -1.79 0.00 5.23; C 0.90 1.54 5.23; C 0.89 -1.55 5.23; Si -2.71 1.56 4.64; Si 2.71 1.56 4.64; Si 0.00 -3.13 4.64; Si 0.00 3.12 4.65; Si -2.71 -1.56 4.65; Si 2.71 -1.56 4.65; C -5.41 0.00 2.62; C 5.41 0.00 2.62; Ru 5.41 -1.55 -2.29; Ru -5.41 -1.55 -2.29; C -1.81 3.13 5.24; C 3.62 0.00 5.24; C -1.81 -3.14 5.24; Ru 0.01 -4.68 -4.40; Ru -4.05 2.34 -4.40; Ru -4.06 -2.34 -4.40; Ru 0.00 -1.56 -6.55; Ru -1.35 0.78 -6.55; Ru 1.36 0.78 -6.55; Ru -5.41 0.00 -4.40; Ru 5.41 0.00 -4.40; Si -5.41 0.00 4.58; C -4.51 1.55 5.24; Si 5.41 0.00 4.58; C -4.51 -1.55 5.24; Ru -6.75 0.78 -2.29; Ru 6.76 0.77 -2.29; Ru -2.70 -1.56 -6.54; Ru 0.00 3.12 -6.53; Ru 2.71 -1.56 -6.53; Si -1.79 0.00 7.13; Si 0.90 1.55 7.13; Si 0.90 -1.55 7.13; Si 7.27 -0.01 2.08; Ru -2.71 3.12 -6.55; Ru -1.35 -3.90 -6.55; Ru 4.06 0.78 -6.55; Ru 1.35 -3.90 -6.56; Ru 2.71 3.12 -6.56; Ru -4.05 0.78 -6.56; C -0.91 1.58 7.75; C -0.91 -1.58 7.75; C 1.82 0.00 7.75; Si -1.81 3.13 7.13; Si -1.81 -3.13 7.13; Si 3.62 0.00 7.13; Ru 8.07 0.00 -0.23; C -3.58 0.00 7.75; C 1.79 3.11 7.75; C 1.80 -3.10 7.75; Si -4.51 1.55 7.13; Si -4.51 -1.55 7.13; Ru 0.00 0.00 -8.67; C -7.19 0.00 5.24; C 4.50 -1.58 7.75; C 4.50 1.58 7.75; Ru -1.35 2.34 -8.69; Ru -1.35 -2.34 -8.70; Ru -2.70 0.00 -8.70; Ru 2.71 0.00 -8.69; Ru 1.36 -2.34 -8.69; Ru 1.35 2.34 -8.70; Si -0.90 1.55 9.65; Si -0.89 -1.55 9.65; Si 1.79 0.00 9.65; Ru -4.05 -2.34 -8.69; Ru 0.00 4.68 -8.69; Ru 4.06 -2.34 -8.70; C 0.00 0.00 10.12; Si -7.20 0.00 7.13; Ru -5.41 0.00 -8.68; Ru 5.41 0.00 -8.68; Si -3.61 0.00 9.65; Si 1.81 3.13 9.65; Si 1.81 -3.13 9.65; C 7.23 0.00 7.75; C -2.70 1.56 10.30; C 0.00 -3.12 10.30; C 2.71 1.56 10.30; Si 4.51 1.55 9.65; Si 4.52 -1.55 9.65; C -2.70 -1.56 10.33; C 0.00 3.12 10.33; C 2.71 -1.56 10.33; Ru 0.00 -1.57 -10.82; Ru -1.36 0.78 -10.82; Ru 1.36 0.79 -10.82; Ru -2.70 -1.56 -10.82; Ru 0.00 3.12 -10.82; Ru 2.71 -1.56 -10.82; C -5.41 0.00 10.12; C 5.41 0.00 10.12; Ru -2.70 3.11 -10.82; Ru -1.34 -3.90 -10.82; Ru 4.05 0.78 -10.82; Ru -4.05 0.79 -10.82; Ru 2.71 3.11 -10.82; Ru 1.34 -3.90 -10.82; Si 7.20 0.00 9.65; Ru 0.00 0.00 12.21; Ru -1.35 2.33 12.16; Ru -1.35 -2.34 12.16; Ru 2.70 0.00 12.16; Ru -2.71 0.00 12.16; Ru 1.36 2.34 12.16; Ru 1.35 -2.35 12.16; Ru -4.05 2.35 12.16; Ru 4.06 2.34 12.16; Ru -5.41 0.00 12.21; Ru 5.41 0.00 12.21; Ru 8.11 0.00 12.16"}, "run_times": ["relaxations with the learned potential PET-MAD, which propose the guest's sites, 3 runs (96 to 156 atoms): 101 to 335 s each on 16 vCPUs (AMD EPYC, Intel Xeon).", "r²SCAN relaxation, 9 runs (96 to 156 atoms): 79 to 957 s each on 8 vCPUs (AMD EPYC, Intel Xeon).", "r²SCAN single point, with a search for lower electronic states, in the DFT code, 2 runs (96 atoms): 659 to 1,016 s each on 8 vCPUs (AMD EPYC).", "PBEsol stresses of the perfect crystal, for its lattice, in the DFT code (2 atoms): 13 s on 16 vCPUs (AMD EPYC).", "PBEsol single point, with a search for lower electronic states, in the DFT code, 2 runs (96 atoms): 377 to 581 s each on 8 vCPUs (AMD EPYC, Intel Xeon).", "RPBE stresses of the perfect crystal, for its lattice, in the DFT code (2 atoms): 13 s on 16 vCPUs (AMD EPYC).", "RPBE single point, with a search for lower electronic states, in the DFT code, 2 runs (96 atoms): 478 to 630 s each on 8 vCPUs (AMD EPYC, Intel Xeon).", "r²SCAN single point, with a search for lower electronic states, in the DFT code, 4 runs (156 atoms): 582 to 983 s each on 16 vCPUs (AMD EPYC, Intel Xeon).", "PBEsol single point, with a search for lower electronic states, in the DFT code, 2 runs (156 atoms): 446 to 613 s each on 16 vCPUs (Intel Xeon).", "RPBE single point, with a search for lower electronic states, in the DFT code, 2 runs (156 atoms): 449 to 522 s each on 16 vCPUs (AMD EPYC).", "r²SCAN relaxation (156 atoms): 30 s on one H200.", "r²SCAN relaxation, 5 runs (156 to 157 atoms): 429 to 2,069 s each on 16 vCPUs (AMD EPYC).", "r²SCAN single point, with a search for lower electronic states, in the DFT code, 3 runs (156 atoms): 86 to 143 s each on one H200.", "r²SCAN single point, with a search for lower electronic states, in the DFT code, 2 runs (157 atoms): 2,739 to 2,767 s each on 32 vCPUs (Intel Xeon).", "PBEsol single point, with a search for lower electronic states, in the DFT code, 3 runs (156 atoms): 62 to 67 s each on one H200.", "RPBE single point, with a search for lower electronic states, in the DFT code, 3 runs (156 atoms): 57 to 71 s each on one H200.", "PBEsol single point, with a search for lower electronic states, in the DFT code (157 atoms): 46 s on one H100.", "RPBE single point, with a search for lower electronic states, in the DFT code (157 atoms): 43 s on one H100."]}